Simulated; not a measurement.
{"formula": "TiSnSb", "space_group": "Fddd", "property": "barrier to an atom's migration", "of": {"atom": "Sb", "mechanism": "interstitial", "path": "the easiest"}, "method": {"name": "a search for hops in the learned potential PET-MAD, which gave no path to be calculated in r²SCAN", "program": "UPET 0.3.1 and ASE 3.30", "known_error": "For self-interstitials in our tests, plain r²SCAN was within 0.06 eV of the measured barrier in four pure metals, and 0.8 eV above it in platinum."}, "notes": ["The search ran in the learned potential PET-MAD, in a supercell of 96 atoms that repeats every 10.9 Å, with the crystal's lattice held. The interstitial and its saddles were then relaxed again in a cell of 288 atoms (19.1 Å), whose energies are given.", "Within one search, any second potential only recalculates the energies, with no atom moved, and its figures aren't given here.", "The values leave out spin–orbit coupling.", "The remaining notes are on the crystal's structure and ground state.", "r²SCAN puts grey tin, the reference for Sn, about 0.1 eV per atom too far below white tin, the metal (against the real difference in Mehl et al., arXiv:2010.07168). So a metal's formation energy can be about 0.1 eV too high for each Sn atom, as our fit to measured intermetallics also finds, with a wide scatter. That changes its energy above the hull only where elemental Sn is a competing phase."], "values": {"barrier_eV": null}, "structure": {"origin_choice": 2, "cell": {"a": 5.473, "b": 9.809, "c": 19.508}, "sites": [["Ti", "16g", 0.125, 0.125, 0.2514], ["Sn", "16f", 0.125, 0.2917, 0.125], ["Sb", "16g", 0.125, 0.125, 0.548]], "relaxed_in": "r²SCAN", "starting_structure": "a measured one from the Crystallography Open Database"}, "ground_state": {"method": "r²SCAN", "program": "dft", "energy_above_hull_meV_per_atom": 49, "magnetic_order": "none"}, "notes_on_the_results": {"notes": ["No barrier is given, since in the learned potential PET-MAD the extra Sb takes a site of Sn and pushes that atom out, which would then move on in its place.", "The interstitial can rest in several forms. The lowest turned up only along one of the paths, and is at (0.12, 0.28, 0.12), with 4 Ti at 2.88 to 2.97 Å and 3 Sn at 3.02 to 3.19 Å (3 atoms of Sn have moved up to 2.9 Å). Form A, which is 0.33 eV higher, is at (0.02, 0.27, 0.12), with 2 Sn at 2.75 to 3.05 Å, 4 Ti at 2.77 to 3.09 Å and 3 Sb at 3.10 to 3.54 Å (2 atoms of Sn have moved up to 2.1 Å). Form B, which is 0.59 eV higher, is at (0.38, 0.37, 0.17), with 2 Sn at 2.80 Å, 3 Sb at 2.92 to 3.05 Å and 5 Ti at 3.01 to 3.28 Å (1 atom of Sn has moved 1.2 Å).", "Energies are counted from the interstitial's lowest form. The interstitial's lowest hops are one from form B to form B, of 3.23 Å, with its saddle at 0.71 eV; one from form A to form A, in which 2 atoms move together, by 3.49 and 3.07 Å, at 0.79 eV; one from form A to form B, in which 2 atoms move together, by 3.49 and 2.89 Å, at 0.79 eV; one from form A to form B, in which 2 atoms move together, by 3.49 and 2.88 Å, at 0.79 eV; one from form A to form B, in which 2 atoms move together, by 3.91 and 2.52 Å, at 0.80 eV. Of 40 candidate hops, 28 were followed to a saddle, and 3 of those proved to be several hops in a row.", "As the potential relaxes them, without DFT, the hops that it followed to a saddle cross the crystal along a at 0.71 eV, which fails a check and may be far off. That figure doesn't count as a value. Every barrier, place, length and energy here, but the perfect crystal's, comes from structures that the learned potential relaxed and DFT didn't."]}, "run_times": {"this_property": ["The learned potential PET-MAD, relaxations and nudged elastic bands for an interstitial's hops, then single points of the smaller cell in PET-OMat (97 atoms, at least 28 paths, minima and saddles relaxed again with 289 atoms): 4.9 h on 16 vCPUs (AMD EPYC)."]}}